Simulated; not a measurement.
{"formula": "Sc3Mg2Co", "space_group": "Cmmm", "property": "orbital make-up of the electronic states", "method": {"name": "r²SCAN, with Löwdin's projections of the states", "program": "our DFT code", "known_error": "In our tests on 61 crystals, our DFT code and VASP agreed within 0.05 eV on a centre and 1 point on a share nine times in ten, but another choice of orbitals often changes a share by 10 to 60% of itself, and typically moves a centre by 0.1 eV, or by 0.3 for an early metal's d and 0.7 for a metal's p."}, "notes": ["Our DFT code projects the states on free atoms' orbitals, made orthogonal by Löwdin's method, and our own script averages over energy, so counts and shares are approximate.", "A shell's centre is the mean energy of the middle 80% of its filled states, over all its element's atoms, and its marks are the means around their 10% and 90% points. Its count includes its share of the bonds, so a formally empty shell has one too.", "Energies are from the Fermi level, and states are counted down to −12 eV, or −17 for Sc 3d. A shell may have gaps between its marks, so its centre is a mean and needn't be a level. Weight in a distant band can pull a mark far out, and the centre too.", "Densities of states are of both spins, and are converged to about 5%, except beside narrow peaks and in dips. Those at the Fermi level are averaged over about 0.1 eV, so beside a steep edge they take in its tail.", "The rest of the states lies in shells that aren't named, such as most elements' outer s, or in no orbital, as between the atoms. Most metals' empty p shells aren't projected on, so their neighbours' counts and shares take in part of that weight.", "The d shell of Sc is wide enough to take in part of the neighbours' states, so its weight in the filled states and at the Fermi level can be too high.", "The remaining notes are on the crystal's structure and ground state.", "r²SCAN puts the magnetic metals Cr, Fe and Co too low in energy beside many of their compounds, so one that has been made can seem unstable, most of all where that element is among its competing phases."], "caution": "The crystal's structure or ground state is in some doubt; see the notes after the results.", "structure": {"cell": {"a": 4.992, "b": 15.946, "c": 3.302}, "sites": [["Sc", "2a", 0, 0, 0], ["Sc", "4j", 0, 0.3815, 0.5], ["Mg", "4i", 0, 0.1983, 0], ["Co", "2b", 0.5, 0, 0]], "relaxed_in": "r²SCAN", "starting_structure": "a calculated one from the Alexandria database"}, "values": {"filled_shells": {"Sc 3d": {"electrons_per_atom": 1.9, "centre_eV": -1.5, "lower_mark_eV": -2.9, "upper_mark_eV": -0.2}, "Co 3d": {"electrons_per_atom": 8.0, "centre_eV": -2.15, "lower_mark_eV": -2.8, "upper_mark_eV": -1.3}}, "states_at_the_fermi_level_per_eV_per_atom": 1.02, "mean_states_per_eV_per_atom_in_ranges_from_the_fermi_level": {"−1.5 to 0 eV": 0.69, "−0.3 to 0 eV": 0.88, "0 to 0.3 eV": 1.0, "0 to 1.5 eV": 1.0}, "shares_at_the_fermi_level_percent": {"Sc 3d": 64, "Co 3d": 6, "the rest": 31}, "states_at_the_fermi_level_per_eV_per_atom_of_its_element": {"Sc 3d": 1.3, "Co 3d": 0.35}}, "ground_state": {"method": "r²SCAN", "program": "our DFT code", "energy_above_hull_meV_per_atom": 147, "magnetic_order": "antiferromagnetic", "kind_of_order_is_decided_in_this_method": false}, "notes_on_the_results": {"notes": ["Within 1.5 eV of the Fermi level the density of states, per eV and atom and averaged over about 0.1 eV, is highest (1.27) at +0.60 eV. Within 1.5 eV of the Fermi level it is lowest (0.51) at −0.80 eV.", "The remaining notes are on the crystal's structure and ground state.", "The magnetic order is undecided, since the lowest states are too close to rank with confidence. DFT often gives a metal weak moments that the real one lacks, so this one's may not be real."]}, "run_times": {"this_property": ["Our DFT code, r²SCAN single point with density of states (12 atoms, 231 k-points, 1,300-point k-mesh for the density of states, spin-polarised): 42 s on 16 vCPUs (AMD EPYC)."]}}